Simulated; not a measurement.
{"property": "migration barrier of a dopant or an impurity", "host": "Ru", "host_structure": "hcp", "guest": "Ga", "defect": "Ga on a site of Ru, paired with a vacancy of Ru", "definition": "The highest point of the lowest path that was found on which the guest can travel without end in at least one direction, counted from the defect's lowest form (a form is a relaxed local minimum). As for diffusion in equilibrium, the path needn't pass through that form, though a guest that starts there has to get out of it first. Only paths on which the vacancy stays within 3.8 Å of the guest's site count, so the path has any way that the vacancy needs round the guest as well as their exchange. It leaves out the energy to form the vacancy.", "method": "Plane-wave PAW DFT in our DFT code, on the host's r²SCAN lattice, with the supercell fixed and all atoms free. Forms were relaxed from many starts and joined by climbing-image elastic bands, in r²SCAN at 420 eV, in 96 sites with 2×2×2 k-points. In all it took 8 relaxations and 17 bands in r²SCAN. r²SCAN's barrier is from single points on the deciding structures, at 520 eV with 4×4×4 k-points. It has no spin polarisation. There is no zero-point, thermal, spin–orbit or added dispersion term.", "known_errors": "r²SCAN missed 10 measured activation energies of solutes in Cu and Al by 0.23 eV on average (at worst 0.56 too low). No other host was checked. The search can miss a lower form or path. A second one, with other random starts and twice the effort, moved 3 of 97 barriers by over 0.1 eV. VASP, on the same structures, came within 0.02 eV of 18 r²SCAN barriers of closed-shell defects in hosts with a gap, on average, and 0.11 at worst.", "migration_barrier_eV": {"r2SCAN": 2.14}, "r2SCAN_barrier_is_for_travel": "in all three dimensions, to within about 0.05 eV", "highest_hop_in_which_the_guest_moves": {"top_over_the_lowest_form_eV": {"r2SCAN": 0.75}, "top_over_its_own_lower_end_in_r2SCAN_as_relaxed_eV": 0.72}, "diffusion_by_thermal_vacancies": {"about": "The activation energy is the formation energy, less the binding (positive if they attract), plus the migration barrier, all in r²SCAN.", "r2SCAN_vacancy_formation_eV": 2.89, "r2SCAN_binding_of_the_lowest_pair_eV": 0.37, "r2SCAN_activation_energy_eV": 4.66}, "directions": {"about": "These are r²SCAN's as relaxed, and those by extent count from form A. Directions and planes are in the conventional cell, and stand for their equivalents, which together may span more dimensions than one path does. All but the lowest had a lighter search, and so are upper bounds.", "r2SCAN_barriers_by_extent_of_travel_eV": {"in all three dimensions": 2.15}}, "path": {"about": "Structures and energies here are r²SCAN's as relaxed, before the final single points, and energies count from form A. A letter stands for all of a form's copies by symmetry, and a hop may be taken either way. Up to five of the lowest forms are listed, with those on the path. Other atoms than those named may lie well off their sites. A hop's end can differ from its form's energy, since with few k-points the copies do, and since nearly alike structures count as one form.", "forms": {"A": {"r2SCAN_energy_eV": 0.0, "is": "Ga on a site of Ru, with a site of Ru empty 2.6 Å from its own. Nearest to the guest are 11 Ru at 2.63 to 2.77 Å."}, "B": {"r2SCAN_energy_eV": 0.1, "is": "Ga on a site of Ru, with a site of Ru empty 2.7 Å from its own. Nearest to the guest are 11 Ru at 2.64 to 2.82 Å."}, "C": {"r2SCAN_energy_eV": 0.36, "is": "Ga on a site of Ru, with a site of Ru empty 3.8 Å from its own. Nearest to the guest are 12 Ru at 2.65 to 2.74 Å."}}, "hops": [{"hop": 1, "between": ["A", "A"], "largest_moves": "Ga by 2.5 Å", "r2SCAN_energies_along_it_eV": [0.0, 0.2, 0.59, 0.72, 0.57, 0.2, 0.0]}, {"hop": 2, "between": ["A", "A"], "largest_moves": "Ru by 2.7 Å", "r2SCAN_energies_along_it_eV": [0.0, 0.45, 1.79, 2.19, 1.91, 1.13, 0.32, 0.07], "is_the_highest": true}], "a_sequence_of_hops_that_repeats": [1, 2], "at_the_highest_saddle": "Nearest to the guest are 11 Ru at 2.44 to 2.78 Å."}, "r2SCAN_as_relaxed_by_sites_in_the_supercell_eV": {"96": 2.15}, "structures": {"about": "The cells are the host's r²SCAN ones. The atoms are those within 4.5 Å of the guest, in Å from it, as r²SCAN relaxed them. The saddle needn't lie beside the lowest form.", "space_group": "P6_3/mmc (194)", "conventional_cell_ang": [[2.704, 0.0, 0.0], [-1.352, 2.342, 0.0], [0.0, 0.0, 4.261]], "supercell_ang": [[10.817, 0.0, 0.0], [-5.408, 9.368, 0.0], [0.0, 0.0, 12.784]], "lowest_form": ["Ga 0.00 0.00 0.00", "Ru -0.05 1.59 2.10", "Ru -1.40 -0.75 2.10", "Ru 2.67 0.00 -0.07", "Ru 1.33 -2.31 -0.07", "Ru 1.31 -0.75 -2.23", "Ru 1.33 2.37 -0.05", "Ru -1.39 -2.33 -0.05", "Ru -0.05 1.59 -2.22", "Ru -1.40 -0.75 -2.22", "Ru -2.77 0.03 -0.07", "Ru -1.41 2.38 -0.07", "Ru 2.66 1.58 2.06", "Ru -0.04 -3.10 2.06", "Ru 2.65 1.58 -2.19", "Ru -0.04 -3.09 -2.19", "Ru -2.76 1.59 2.06", "Ru -2.75 1.59 -2.20", "Ru -0.02 0.01 4.19", "Ru -0.04 0.02 -4.32"], "highest_saddle": ["Ga 0.00 0.00 0.00", "Ru 0.88 0.52 2.22", "Ru -1.31 -0.75 -2.07", "Ru 1.44 -0.73 -2.05", "Ru 0.09 1.62 -2.05", "Ru -1.29 -2.33 0.14", "Ru -2.66 0.06 0.13", "Ru -1.24 2.39 0.15", "Ru 1.45 -2.27 0.14", "Ru -1.31 -0.74 2.29", "Ru 1.44 2.37 0.17", "Ru 2.77 0.07 0.18", "Ru 0.08 -3.06 -1.99", "Ru -2.62 1.62 -1.99", "Ru 2.78 1.61 -1.97", "Ru 0.10 -3.05 2.26", "Ru -2.61 1.63 2.26", "Ru 2.96 1.72 2.24", "Ru 0.08 0.05 -4.13", "Ru 0.05 0.03 4.50"]}, "warnings_in_any_run_including_those_set_aside": {"cutoff_below_recommended": "The cutoff of 420 eV is below the recommended 500 eV.", "neb_end_point": "The last end point has a residual force of 0.188 eV/Å, so the barrier from this end point is underestimated."}, "run_times": ["a stretch of the search, which is many r²SCAN relaxations and elastic bands, in our DFT code, 2 runs (95 atoms): 3,760 to 6,303 s each on 16 vCPUs (AMD EPYC).", "r²SCAN single point, at the higher cutoff and on the finer mesh, in our DFT code, 7 runs (95 atoms): 202 to 296 s each on 16 vCPUs (AMD EPYC).", "r²SCAN relaxation and single point of a cell without the pair, in our DFT code, 3 runs (95 to 96 atoms): 333 to 405 s each on 16 vCPUs (AMD EPYC)."]}